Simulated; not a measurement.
{"formula": "Ca3Pt7Si4", "space_group": "C2/m", "property": "plasma frequency and Fermi velocity", "method": {"name": "r²SCAN", "program": "The DFT code and BoltzTraP2 26.3.1", "known_error": "In our tests on 28 metals, its plasma frequencies missed the measured ones by 13% in the median and were mostly too high, most of all in the magnets Fe and FeSn, at 1.7 and 2.6 times the measured."}, "notes": ["BoltzTraP2 interpolated the bands from 1789 irreducible k-points. The sums over the Fermi surface are at 300 K, without spin–orbit coupling. The plasma frequency is Drude's, unscreened. All electrons are taken to have one mean free path λ, which isn't calculated. Correlations that make electrons heavier are left out."], "values": {"plasma_frequency_eV": 2.91, "rms_fermi_velocity_1e5_m_per_s": 4.03, "resistivity_times_mean_free_path_1e-16_ohm_m2": 24.7, "lowest_plasma_frequency_eV": 2.57, "highest_plasma_frequency_eV": 3.08, "resistivity_times_mean_free_path_along_best_axis_1e-16_ohm_m2": 22.0, "resistivity_times_mean_free_path_along_worst_axis_1e-16_ohm_m2": 29.4}, "structure": {"cell": {"a": 15.368, "b": 4.01, "c": 9.442, "beta": 125.31}, "sites": [["Ca", "2a", 0, 0, 0], ["Ca", "4i", 0.3327, 0, 0.3387], ["Pt", "2c", 0, 0, 0.5], ["Pt", "4i", 0.1689, 0, 0.4146], ["Pt", "4i", 0.3016, 0, 0.9481], ["Pt", "4i", 0.4953, 0, 0.735], ["Si", "4i", 0.1124, 0, 0.8299], ["Si", "4i", 0.3326, 0, 0.7257]], "relaxed_in": "r²SCAN", "starting_structure": "a calculated one from the Alexandria database"}, "ground_state": {"method": "r²SCAN", "program": "dft", "energy_above_hull_meV_per_atom": 43, "magnetic_order": "none"}, "notes_on_the_results": {"notes": ["The plasma frequency is 3.08 eV along b, 3.05 at 7° from a and 2.57 at 7° from the normal to the ab plane, with a root mean square of 2.91. On their own k-mesh, these sums have 0.34 states per eV and atom at the Fermi level.", "The resistivity times λ is 22.0 × 10⁻¹⁶ Ω m² along b, 23.8 at 8° from a and 29.4 at 8° from the normal to the ab plane, with a harmonic mean of 24.7."]}, "run_times": {"this_property": ["r²SCAN single point with band energies, 8 runs (14 atoms, 225 k-points): from 17 s (bands at 95 k-points) to 37 s (bands at 894 k-points) on 16 vCPUs (AMD EPYC), summing to 4.0 min.", "BoltzTraP2, band interpolation and Boltzmann transport, 4 runs (14 atoms, 6 bands): from 3 s (95 irreducible k-points) to 14 s (1,789 irreducible k-points) on 4 vCPUs (AMD EPYC), summing to 25 s.", "Together these used 66 vCPU-minutes."]}}